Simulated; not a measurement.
{"formula": "MgTe", "space_group": "P6_3/mmc", "property": "spin–orbit splittings at the band edges", "method": {"name": "r²SCAN with spin–orbit coupling", "program": "dft", "known_error": "In our tests on 11 semiconductors with no atom heavier than tellurium, r²SCAN's split-off energies were typically 5% under the measured ones (in Carrier and Wei, arXiv:cond-mat/0403409), while its gaps are usually too narrow, and its spin splittings have had only one test against measurement (Sakano et al., arXiv:1205.3005)."}, "notes": ["The bands, and so the gap, were made self-consistent with spin–orbit coupling, with no atom moved.", "The crystal has an inversion, which with time reversal keeps every level twofold, so no band's spins are split.", "The remaining notes are on the crystal's structure and ground state.", "The gap in r²SCAN+rVV10 is typically 20 to 30% too narrow, by our tests.", "With spin–orbit coupling a gap in r²SCAN+rVV10 is usually too narrow, so it needn't be nearer the real one than the gap without."], "caution": "The crystal's structure or ground state is in some doubt; see the notes after the results.", "values": {"r²SCAN_gap_without_the_coupling_eV": 1.4, "r²SCAN_gap_with_the_coupling_eV": 1.16, "valence_top_at": "Γ", "conduction_bottom_at": "K", "valence_spin_splitting_meV": 0, "valence_spin_splitting_coefficient_α_eV_Å": 0, "conduction_spin_splitting_meV": 0, "conduction_spin_splitting_coefficient_α_eV_Å": 0}, "measured": ["Measured on MgTe (phase not stated): band gap 3.6 eV.", "Measured on MgTe (phase not stated): band gap 3.49 eV.", "Measured on MgTe (F-43m): band gap 3.5 eV (quoted in the Experimental column of Table 1)."], "structure": {"cell": {"a": 4.192, "c": 6.837}, "sites": [["Mg", "2a", 0, 0, 0], ["Te", "2c", "1/3", "2/3", 0.25]], "relaxed_in": "r²SCAN+rVV10", "starting_structure": "a calculated one from the Open Quantum Materials Database"}, "ground_state": {"method": "r²SCAN+rVV10", "program": "dft", "energy_above_hull_meV_per_atom": 23, "magnetic_order": "none"}, "notes_on_the_results": {"notes": ["Without the coupling, the valence edge at Γ has three levels within 129 meV. With it, the second pair of levels there lies 101 meV lower than the first, and the third 578 meV lower. The closest fit to one threefold level has a split-off energy of 518 meV. That doesn't count as a value, since without the coupling another level lies 513 meV lower, and the coupling here may be strong enough to mingle the two.", "Without the coupling, the conduction edge isn't a threefold level that lies clear of the other bands, so it gets no split-off energy.", "The remaining notes are on the crystal's structure and ground state.", "The crystal lies 23 meV per atom above another structure of this formula, a measured one (COD 1538744) in space group P6_3mc."]}, "run_times": {"this_property": ["r²SCAN single point, 2 runs (4 atoms): 2 s (144 k-points) and 3 s (486 k-points) on 4 vCPUs (AMD EPYC).", "r²SCAN single point with band energies, 2 runs (4 atoms, 144 k-points): 4 s (bands at 65 k-points) and 5 s (bands at 21 k-points) on 4 vCPUs.", "r²SCAN+SOC single point with band energies (4 atoms, 144 k-points, with a search for the band edges): 17 s on 16 vCPUs (AMD EPYC).", "Together these used 5.5 vCPU-minutes."]}}